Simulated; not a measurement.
{"molecule": "NbF4Cl", "what": "How chlorotetrafluoroniobium ionises, takes up an electron and breaks into ions, in the gas", "formula": "ClF4Nb", "about": "Each species is calculated as one molecule in vacuum, in its lowest form found. Molecules are chosen to fill series, and some have never been made.", "series": ["The ions of MF4Cl, in the gas", "The ions of NbF4X, in the gas", "The ions of NbFₙCl, in the gas", "The ions of NbF₅₋ₙClₙ, in the gas", "Ions by the loss of F from MF4Cl, in the gas", "Ions by the loss of F from NbF4X, in the gas", "Ions by the loss of F from NbFₙCl, in the gas", "Ions by the loss of F from NbF₅₋ₙClₙ, in the gas", "Ions by the loss of Cl from MF4Cl, in the gas", "Ions by the loss of X from NbF4X, in the gas", "Ions by the loss of Cl from NbFₙCl, in the gas", "Ions by the loss of Cl from NbF₅₋ₙClₙ, in the gas"], "method": {"program": "PySCF 2.15.1, with density fitting. Our own code converges most of its orbitals, by direct minimisation, moves the atoms, and does some of its sums in a faster order.", "structures": "Relaxed in ωB97X-D3(BJ) and def2-TZVP (def2-SVP on C and H past 12 atoms), with core potentials beyond Kr, and with diffuse s and p functions for an anion. Differences of its forces gave the harmonic vibrations. Hirshfeld's charges and spins rest on spherical, spin-restricted Hartree–Fock atoms in their ground configurations, with fractional fillings.", "search": "A neutral's shapes, conformers and spins were searched with the learned potential OrbMol-v2, and then with DFT. Each ion was relaxed in its likely spins, first in def2-SVP, from the neutral's structure, from forms that the potential proposed and, with up to 8 atoms, from stretched and bent ones. It's the lowest form that any start reached, even if its bonds changed. Other isomers weren't searched for, and may lie lower.", "energies": "Differences of single points on those structures, with all electrons and scalar relativity (X2C), in x2c-TZVPPall with diffuse s, p and d functions (on H, x2c-TZVPall with a diffuse s). Each electronic state is the lowest found in ωB97X-D3(BJ), and the other methods start from it. Open shells are unrestricted, and so is a singlet where that was found to lower it. The main method is ωB97M-V, whose VV10 term is added after convergence, and B2GP-PLYP is a double hybrid. Each species has the spin that is lowest in ωB97M-V, unless all three other functionals put another lower. PBE0, and r²SCAN more so, tend to spread a hole or an extra electron too widely, which makes such ions too stable. An anion counts only if it holds its electron, in ωB97M-V and at its own structure, since the energy of one that doesn't depends on the basis.", "CCSD(T)": "On BHandHLYP's determinant of the same state, in x2c-QZVPPall with diffuse s to f functions (on H, x2c-TZVPPall with diffuse s and p). The empty orbitals are cut to the natural ones with fillings over about 10⁻⁴, and MP2 adds the rest. The valence is correlated, with the outer core of groups 1 to 12 and the filled d shell of groups 13 and 14. It isn't extrapolated to a complete basis.", "shared_terms": "Every method's value includes the same spin–orbit shift, from two-component X2C with Boettger's screening, in a split-valence basis, with 30% exact and 70% non-collinear Slater exchange, whose spin part is scaled where a transition metal's spin would otherwise change. In tests that scaling itself lowered a state by up to 0.14 eV (2% of an ionisation energy), and which states had it isn't recorded. The shift can also miss much of a degenerate level's lowering, which matters most in small radicals of heavy metals. Adiabatic values and thresholds are for 0 K, with the same unscaled zero-point energies. Vertical ones have none. An affinity is positive where the anion lies below the neutral.", "neutrals_whose_search_was_refined_in_PBE0-D3(BJ)_in_dft": ["NbF4Cl", "NbF4"]}, "checks_against_measurements": ["On 24 measured vertical ionisation energies of transition metals' compounds (d⁰ and d¹⁰ halides and oxides, metallocenes and two carbonyls), ωB97M-V is off by a mean of 0.22 eV (2.3%), which passes the limit of 5% that was set beforehand, as do its trends. It had no case like this one, so this counts as unchecked.", "On 23 measured adiabatic ionisation energies of transition metals' compounds (small oxides, carbonyls, Cp compounds and three monofluorides), ωB97M-V is off by a mean of 0.22 eV (2.9%), which passes the limit of 5% that was set beforehand, as do its trends. It had no case like this one, so this counts as unchecked.", "On 36 measured adiabatic electron affinities of transition metals' compounds (mostly oxides and carbonyls, with only two halides), ωB97M-V is off by a mean of 0.20 eV (9.8%), which passes the limit of 12% that was set beforehand, as do its trends. It had no case like this one, so this counts as unchecked.", "On 14 measured vertical detachment energies (two thirds of them of metal halides' closed-shell anions), ωB97M-V is off by a mean of 0.13 eV (2.7%), but that is too few to judge. It gave no value for 1 more. Its mean signed error is -2.0%, and its largest is 0.22 eV. Its differences between related molecules are 17% off, and 5 of the 5 that are clearly not zero have the right sign. The other methods' mean errors are PBE0-D3(BJ) 11.1% on 14, r²SCAN-D4 15.0% on 14, B2GP-PLYP-D3(BJ) 5.4% on 14, CCSD(T) 1.2% on 14.", "On 16 measured thresholds of dissociative ionisation (of halomethanes, three hydrides and three carbonyls), ωB97M-V is off by a mean of 0.25 eV (2.1%), which passes the limit of 3% that was set beforehand, as do its trends. It had no case like this one, so this counts as unchecked.", "Vertical affinities and the other thresholds have no check of their own."], "check_of_the_search": "120 of these molecules, of up to 25 atoms, were drawn at random and calculated again from other starts, with twice the search. Of 63 main-group ones, 59 kept their ionisation energies and adiabatic affinity within 0.05 eV (about 0.5% of an ionisation energy), and in 1 a value changed by over 0.2 eV or only one search found the ion. Of 57 with a transition metal, 54 kept their ionisation energies and adiabatic affinity within 0.05 eV (about 0.5% of an ionisation energy), and in none a value changed by over 0.2 eV or only one search found the ion.", "check_in_a_second_code": "Psi4 1.11 repeated ωB97M-V's single points for 56 small molecules drawn at random, from its own first guess and with no search for the electronic state. Of 99 adiabatic ionisation energies and affinities, 88 agree within 0.02 eV (about 0.2% of an ionisation energy, or 1% of an affinity), and 9 differ by over 0.1 eV. In 8 of those Psi4's total energies are the higher, as they would be if it stopped in a higher state. The median difference is 0.3 meV. ", "ionisation": {"vertical_ionisation_energy": {"eV": {"ωB97M-V": 13.01, "PBE0-D3(BJ)": 12.89, "r²SCAN-D4": 12.69, "B2GP-PLYP-D3(BJ)": 12.97, "CCSD(T)": 13.04}, "agreement": "They agree on its sign, and span 0.35 eV (3% of ωB97M-V's).", "of_which_eV": {"spin–orbit": 0.0}}, "adiabatic_ionisation_energy": {"eV": {"ωB97M-V": 11.22, "PBE0-D3(BJ)": 11.22, "r²SCAN-D4": 11.26, "B2GP-PLYP-D3(BJ)": 11.22, "CCSD(T)": 11.25}, "agreement": "They agree on its sign, and span 0.04 eV (0% of ωB97M-V's).", "of_which_eV": {"zero-point": -0.01, "spin–orbit": -0.04}}, "the_ion's_relaxation_from_the_neutral's_structure_in_ωB97M-V_eV": -1.76, "the_orbital_that_is_emptied_in_ωB97M-V": {"percent_on": {"Cl 3p": 86, "F 2p": 11}, "rms_radius_Å": 1.4, "without_that_electron_it_is_a": "doublet"}}, "attachment": {"vertical_electron_affinity": {"eV": {"ωB97M-V": 1.72, "PBE0-D3(BJ)": 1.62, "r²SCAN-D4": 1.29, "B2GP-PLYP-D3(BJ)": 1.58, "CCSD(T)": 1.66}, "agreement": "They agree on its sign, and span 0.43 eV (25% of ωB97M-V's).", "of_which_eV": {"spin–orbit": 0.0}}, "adiabatic_electron_affinity": {"eV": {"ωB97M-V": 2.47, "PBE0-D3(BJ)": 2.3, "r²SCAN-D4": 2.04, "B2GP-PLYP-D3(BJ)": 2.31, "CCSD(T)": 2.38}, "agreement": "They agree on its sign, and span 0.43 eV (17% of ωB97M-V's).", "of_which_eV": {"zero-point": 0.05, "spin–orbit": 0.01}}, "anion's_vertical_detachment_energy": {"eV": {"ωB97M-V": 3.09, "PBE0-D3(BJ)": 2.92, "r²SCAN-D4": 2.52, "B2GP-PLYP-D3(BJ)": 2.88, "CCSD(T)": 2.98}, "agreement": "They agree on its sign, and span 0.57 eV (18% of ωB97M-V's).", "of_which_eV": {"spin–orbit": 0.01}}, "the_ion's_relaxation_from_the_neutral's_structure_in_ωB97M-V_eV": -0.69, "the_extra_electron's_orbital_in_the_relaxed_anion_in_ωB97M-V": {"percent_on": {"Nb 4d": 67, "F 2p": 15, "Cl 3p": 8, "beyond the free atoms' filled and partly filled shells": 9}, "rms_radius_Å": 1.4, "without_that_electron_it_is_a": "singlet"}}, "breaking": {"a_threshold_is": "The least energy that an electron has to bring, for two parts at rest in their lowest forms. An ion can appear later than that, since no barrier or rate of breaking is calculated, and attachment happens only at the molecule's resonances, which aren't calculated either. A negative threshold means that the step gives out energy. To break a bond into neutrals or an ion pair, an electron usually has to excite the molecule first, which can take several eV more than the energy given. Only the breaks that are listed were calculated, and another, such as one within a ligand or the loss of H2 or HX, may need less.", "breaks": [{"parts": [{"species": "NbF3Cl", "name": "chlorotrifluoroniobium", "spins": {"NbF3Cl": "doublet"}, "notes": ["Its ions weren't calculated here."]}, {"species": "F", "name": "fluorine atom", "spins": {"F": "doublet", "F⁺": "triplet", "F⁻": "singlet"}, "in_ωB97M-V_eV": {"adiabatic ionisation energy": 17.43, "adiabatic electron affinity": 3.34}}], "thresholds": [{"bond dissociation energy at 0 K": "NbF4Cl → NbF3Cl + F", "eV": {"ωB97M-V": 5.03, "PBE0-D3(BJ)": 4.99, "r²SCAN-D4": 5.36, "B2GP-PLYP-D3(BJ)": 5.13, "CCSD(T)": 5.15}, "agreement": "They agree on its sign, and span 0.37 eV (7% of ωB97M-V's).", "of_which_eV": {"zero-point": -0.09, "spin–orbit": 0.0}}, {"dissociative ionisation": "e⁻ + NbF4Cl → NbF3Cl + F⁺ + 2 e⁻", "eV": {"ωB97M-V": 22.46, "PBE0-D3(BJ)": 22.42, "r²SCAN-D4": 22.88, "B2GP-PLYP-D3(BJ)": 22.5, "CCSD(T)": 22.47}, "agreement": "They agree on its sign, and span 0.46 eV (2% of ωB97M-V's).", "of_which_eV": {"zero-point": -0.09, "spin–orbit": 0.0}, "dissociation_energy_of_NbF4Cl⁺_into_these_in_ωB97M-V_eV": 11.24}, {"dissociative attachment": "e⁻ + NbF4Cl → NbF3Cl + F⁻", "eV": {"ωB97M-V": 1.7, "PBE0-D3(BJ)": 1.77, "r²SCAN-D4": 2.07, "B2GP-PLYP-D3(BJ)": 1.78, "CCSD(T)": 1.81}, "agreement": "They agree on its sign, and span 0.37 eV (22% of ωB97M-V's).", "of_which_eV": {"zero-point": -0.09, "spin–orbit": 0.0}, "dissociation_energy_of_NbF4Cl⁻_into_these_in_ωB97M-V_eV": 4.17}]}, {"parts": [{"species": "NbF4", "name": "niobium tetrafluoride", "spins": {"NbF4": "doublet", "NbF4⁺": "singlet", "NbF4⁻": "singlet"}, "in_ωB97M-V_eV": {"adiabatic ionisation energy": 8.25, "adiabatic electron affinity": 1.66}}, {"species": "Cl", "name": "chlorine atom", "spins": {"Cl": "doublet", "Cl⁺": "triplet", "Cl⁻": "singlet"}, "in_ωB97M-V_eV": {"adiabatic ionisation energy": 12.99, "adiabatic electron affinity": 3.59}}], "thresholds": [{"bond dissociation energy at 0 K": "NbF4Cl → NbF4 + Cl", "eV": {"ωB97M-V": 3.53, "PBE0-D3(BJ)": 3.59, "r²SCAN-D4": 3.87, "B2GP-PLYP-D3(BJ)": 3.64, "CCSD(T)": 3.61}, "agreement": "They agree on its sign, and span 0.34 eV (10% of ωB97M-V's).", "of_which_eV": {"zero-point": -0.07, "spin–orbit": -0.04}}, {"dissociative ionisation": "e⁻ + NbF4Cl → NbF4⁺ + Cl + 2 e⁻", "eV": {"ωB97M-V": 11.78, "PBE0-D3(BJ)": 11.78, "r²SCAN-D4": 11.86, "B2GP-PLYP-D3(BJ)": 11.8, "CCSD(T)": 11.81}, "agreement": "They agree on its sign, and span 0.08 eV (1% of ωB97M-V's).", "of_which_eV": {"zero-point": -0.02, "spin–orbit": -0.04}, "dissociation_energy_of_NbF4Cl⁺_into_these_in_ωB97M-V_eV": 0.56}, {"dissociative ionisation": "e⁻ + NbF4Cl → NbF4 + Cl⁺ + 2 e⁻", "eV": {"ωB97M-V": 16.51, "PBE0-D3(BJ)": 16.56, "r²SCAN-D4": 16.89, "B2GP-PLYP-D3(BJ)": 16.53, "CCSD(T)": 16.51}, "agreement": "They agree on its sign, and span 0.38 eV (2% of ωB97M-V's).", "of_which_eV": {"zero-point": -0.07, "spin–orbit": -0.01}, "dissociation_energy_of_NbF4Cl⁺_into_these_in_ωB97M-V_eV": 5.29}, {"dissociative attachment": "e⁻ + NbF4Cl → NbF4⁻ + Cl", "eV": {"ωB97M-V": 1.87, "PBE0-D3(BJ)": 2.22, "r²SCAN-D4": 2.54, "B2GP-PLYP-D3(BJ)": 2.05, "CCSD(T)": 1.88}, "agreement": "They agree on its sign, and span 0.67 eV (36% of ωB97M-V's).", "of_which_eV": {"zero-point": -0.09, "spin–orbit": -0.04}, "dissociation_energy_of_NbF4Cl⁻_into_these_in_ωB97M-V_eV": 4.34}, {"dissociative attachment": "e⁻ + NbF4Cl → NbF4 + Cl⁻", "eV": {"ωB97M-V": -0.06, "PBE0-D3(BJ)": 0.07, "r²SCAN-D4": 0.29, "B2GP-PLYP-D3(BJ)": 0.13, "CCSD(T)": 0.09}, "agreement": "They disagree on its sign, and span 0.35 eV (583% of ωB97M-V's).", "of_which_eV": {"zero-point": -0.07, "spin–orbit": 0.0}, "dissociation_energy_of_NbF4Cl⁻_into_these_in_ωB97M-V_eV": 2.41}, {"ion pair": "e⁻ + NbF4Cl → NbF4⁺ + Cl⁻ + e⁻", "eV": {"ωB97M-V": 8.19, "PBE0-D3(BJ)": 8.26, "r²SCAN-D4": 8.29, "B2GP-PLYP-D3(BJ)": 8.29, "CCSD(T)": 8.29}, "agreement": "They agree on its sign, and span 0.10 eV (1% of ωB97M-V's).", "of_which_eV": {"zero-point": -0.02, "spin–orbit": 0.0}}]}], "notes": ["Some or all of the channels that give an ion of NbF3Cl are missing here, and they may need much less than those given."]}, "structures": [{"species": "NbF4Cl", "spin": "singlet", "in_ωB97X-D3(BJ)": {"parts": [{"part": "Nb", "count": 1, "Hirshfeld_charge_e": 1.06}, {"part": "F", "count": 2, "distances_Å": {"Nb–F": 1.864}, "Hirshfeld_charge_e": -0.25}, {"part": "F", "count": 2, "distances_Å": {"Nb–F": 1.835}, "Hirshfeld_charge_e": -0.22}, {"part": "Cl", "count": 1, "distances_Å": {"Nb–Cl": 2.25}, "Hirshfeld_charge_e": -0.12}], "angles_degrees": {"Cl–Nb–F": [95, 117], "F–Nb–F": [88, 127, 170]}, "zero_point_energy_eV": 0.29, "harmonic_wavenumbers_cm⁻¹": "74 120 188 206 222 277 308 461 639 706 739 741", "atoms_Å": "Nb 0.000 0.000 0.000; F -0.568 0.558 1.686; F 0.779 -0.730 -1.528; F -0.503 -1.701 0.472; F 1.612 0.803 0.354; Cl -1.512 1.227 -1.128"}}, {"species": "NbF4Cl⁺", "spin": "doublet", "⟨S²⟩_in_ωB97M-V": 0.75, "starts_relaxed": {"by the learned potential": 22, "by DFT": 8}, "in_ωB97X-D3(BJ)": {"parts": [{"part": "Nb", "count": 1, "Hirshfeld_charge_e": 1.28, "Hirshfeld_spin": 0.01}, {"part": "F", "count": 3, "distances_Å": {"Nb–F": 1.803}, "Hirshfeld_charge_e": -0.15, "Hirshfeld_spin": 0.01}, {"part": "F", "count": 1, "distances_Å": {"Nb–F": 1.79}, "Hirshfeld_charge_e": -0.12, "Hirshfeld_spin": 0.0}, {"part": "Cl", "count": 1, "distances_Å": {"Nb–Cl": 2.776}, "Hirshfeld_charge_e": 0.28, "Hirshfeld_spin": 0.97}], "angles_degrees": {"Cl–Nb–F": [75, 80, 81, 176], "F–Nb–F": [101, 102, 114, 117]}, "zero_point_energy_eV": 0.285, "harmonic_wavenumbers_cm⁻¹": "49 101 171 196 201 215 225 227 778 810 812 815", "atoms_Å": "Nb 0.000 0.000 0.000; F -1.532 0.652 0.693; F 0.059 -0.264 -1.777; F -0.045 -1.683 0.607; F 1.534 0.602 0.714; Cl -0.107 2.634 -0.869"}}, {"species": "NbF4Cl⁻", "spin": "doublet", "⟨S²⟩_in_ωB97M-V": 0.75, "starts_relaxed": {"by the learned potential": 22, "by DFT": 9}, "in_ωB97X-D3(BJ)": {"parts": [{"part": "Nb", "count": 1, "Hirshfeld_charge_e": 0.77, "Hirshfeld_spin": 0.82}, {"part": "F", "count": 1, "distances_Å": {"Nb–F": 1.882}, "Hirshfeld_charge_e": -0.3, "Hirshfeld_spin": 0.0}, {"part": "F", "count": 2, "distances_Å": {"Nb–F": 1.905}, "Hirshfeld_charge_e": -0.32, "Hirshfeld_spin": 0.04}, {"part": "F", "count": 1, "distances_Å": {"Nb–F": 1.963}, "Hirshfeld_charge_e": -0.38, "Hirshfeld_spin": 0.05}, {"part": "Cl", "count": 1, "distances_Å": {"Nb–Cl": 2.456}, "Hirshfeld_charge_e": -0.44, "Hirshfeld_spin": 0.05}], "angles_degrees": {"Cl–Nb–F": [89, 91, 92, 177], "F–Nb–F": [88, 90, 107, 126, 127]}, "zero_point_energy_eV": 0.236, "harmonic_wavenumbers_cm⁻¹": "57 103 138 174 184 209 247 310 539 546 638 659", "atoms_Å": "Nb 0.000 0.000 0.000; F -1.058 -0.096 1.554; F -0.409 -0.770 -1.694; F 0.865 -1.671 0.561; F 1.702 0.839 -0.170; Cl -1.149 2.087 -0.597"}}], "run_times": ["ωB97X-D3(BJ) relaxations of a neutral species, with its vibrations, and its single points in four functionals and with spin–orbit coupling, and its ions at that structure, its Hartree–Fock orbitals and its dipole in small fields, in PySCF (6 atoms): 346 s on 8 vCPUs (AMD EPYC).", "CCSD(T) in a quadruple-zeta basis, in PySCF, 6 runs (6 atoms): 336 to 2,977 s each on 32 vCPUs (AMD EPYC, Intel Xeon).", "search over the ions' shapes, conformers and spins, with the learned potential OrbMol-v2, 2 runs (5 to 6 atoms): 22 to 32 s each on 4 vCPUs (AMD EPYC, Intel Xeon).", "ωB97X-D3(BJ) relaxations of a cation, with its vibrations, and its single points in four functionals and with spin–orbit coupling, in PySCF (6 atoms): 875 s on 8 vCPUs (AMD EPYC).", "ωB97X-D3(BJ) relaxations of an anion, with its vibrations, and its single points in four functionals and with spin–orbit coupling, in PySCF (6 atoms): 1,011 s on 8 vCPUs (AMD EPYC).", "search over shapes, conformers and spins, with the learned potential OrbMol-v2 (5 atoms): 15 s on 4 vCPUs (AMD EPYC).", "ωB97X-D3(BJ) relaxations of a neutral species, with its vibrations, and its single points in four functionals and with spin–orbit coupling, in PySCF (5 atoms): 489 s on 4 vCPUs (AMD EPYC).", "CCSD(T) in a quadruple-zeta basis, in PySCF, 7 runs (5 atoms): 84 to 1,215 s each on 16 vCPUs (AMD EPYC, Intel Xeon).", "ωB97X-D3(BJ) relaxations of a neutral species, with its vibrations, and its single points in four functionals and with spin–orbit coupling, and its ions at that structure, its Hartree–Fock orbitals and its dipole in small fields, in PySCF, 3 runs (1 to 5 atoms): 14 to 606 s each on 4 vCPUs (AMD EPYC).", "CCSD(T) in a quadruple-zeta basis, in PySCF, 6 runs (1 atoms): 6 to 10 s each on 4 vCPUs (AMD EPYC).", "ωB97X-D3(BJ) relaxations of a cation, with its vibrations, and its single points in four functionals and with spin–orbit coupling, in PySCF, 3 runs (1 to 5 atoms): 10 to 274 s each on 4 vCPUs (AMD EPYC).", "ωB97X-D3(BJ) relaxations of an anion, with its vibrations, and its single points in four functionals and with spin–orbit coupling, in PySCF, 3 runs (1 to 5 atoms): 13 to 918 s each on 4 vCPUs (AMD EPYC)."]}